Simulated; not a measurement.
{"material": "amorphous Sc₀.₈La₀.₂O₁.₀₉N₀.₂₇ on GaN", "family": "amorphous insulators on GaN and silicon carbide", "design": {"channel": "GaN", "host": "Sc", "guest": "La", "share": 0.2, "nitrogen": 0.2}, "what": "one periodic stack of amorphous Sc₀.₈La₀.₂O₁.₀₉N₀.₂₇ and GaN(0001), with two interfaces", "formula": "Ga120La9Sc37H18N134O57", "method": "Quenched from the melt with the learned potential PET-MAD, and partly relaxed in r²SCAN with the channel's inner planes held. The barriers use this stack's line-up, HSE06 edges for the channel, and dielectric-dependent PBE0 edges for the vibrating glass. The channel is two mirrored halves, whose backs are capped with hydrogen and face each other across a gap.", "check_against_measurements": {"summary": "Barriers for holes were compared with 18 photoemission values from three groups, mostly of simple oxides on GaN. A change of insulator within one group's values was 0.63 eV off, against 1.03 eV for predicting no change, but among the metal oxides alone it was hardly better than predicting no change. Barriers for electrons failed the same check (1.6 eV off, no better than no change), and oxynitrides, the interface's own dipole and the other properties are unchecked.", "properties": {"barrier for holes": {"bar": "missed, with an error in a change of 0.63 eV, where 0.5 was allowed and predicting no change gives 1.03", "least_change_taken_as_resolved": "0.65 eV"}}, "failed": {"barrier for electrons": "an error in a change of 1.63 eV, against a bar of 0.50 and 1.60 for predicting no change"}}, "known_limit": "Against 12 measured cases on GaN and SiC, ten of this method's conduction edges were within about 0.8 eV, as often high as low. MgO's was about 3 eV too low, and that of an oxide of Al and Ti 1.5 eV too high. So a change in the barrier for electrons between insulators was no better than predicting none.", "caveats": ["By our own rule, a cell is partly crystallised if its cations' strongest Bragg peak is over half a perfect crystal's. Glassy ones have 0.15 to 0.4 of it, and some lie between.", "The hybrid's gaps of these glasses can miss those of real films by about 2 eV either way. Silica's is 9.9 eV against a measured 8.9 (Afanas'ev and Stesmans, 2000), and MgO's barriers on GaN are 2.3 eV for holes and 0.1 for electrons, against a measured 1.2 and 2.8 (Supardan and colleagues, 2019)."], "quench_ps": 13.8, "partly_crystallised": false, "strongest_bragg_peak_of_the_cations": 0.329, "barriers_ev": {"electrons": 1.139, "holes": -0.109}, "r2scan_gap_at_one_k_point_ev": 1.666, "largest_force_left_ev_angstrom": 0.048, "structure_from_learned_potential": {"lattice_angstrom": [[9.567, 5.524, 0.0], [-9.567, 5.524, 0.0], [0.0, 0.0, 46.539]], "sites_fractional": [["Ga", 0.9975, 0.5037, 0.6025], ["Ga", 0.1657, 0.8333, 0.6041], ["Ga", 0.0017, 0.0036, 0.6061], ["Ga", 0.1667, 0.3341, 0.5944], ["Ga", 0.3311, 0.6666, 0.6041], ["Ga", 0.3348, 0.1669, 0.5954], ["Ga", 0.5044, 0.5032, 0.6087], ["Ga", 0.6669, 0.8338, 0.6037], ["Ga", 0.4997, 0.9992, 0.601], ["Ga", 0.6684, 0.332, 0.6015], ["Ga", 0.8344, 0.6697, 0.604], ["Ga", 0.8286, 0.1651, 0.6004], ["N", 0.1667, 0.6684, 0.5891], ["N", 0.3305, 0.9984, 0.5882], ["N", 0.1673, 0.167, 0.5882], ["N", 0.3371, 0.5012, 0.5907], ["N", 0.4983, 0.8299, 0.5892], ["N", 0.5, 0.3374, 0.5901], ["N", 0.665, 0.6647, 0.5903], ["N", 0.8356, 0.9998, 0.5889], ["N", 0.6632, 0.165, 0.5868], ["N", 0.8318, 0.5029, 0.5884], ["N", 0.0015, 0.837, 0.5901], ["N", 0.9995, 0.3352, 0.5886], ["Ga", 0.1669, 0.6672, 0.5473], ["Ga", 0.3326, 0.9975, 0.546], ["Ga", 0.1646, 0.1641, 0.5453], ["Ga", 0.3373, 0.5032, 0.5471], ["Ga", 0.5006, 0.8326, 0.5473], ["Ga", 0.5022, 0.3367, 0.5469], ["Ga", 0.667, 0.6666, 0.5481], ["Ga", 0.8335, 0.9989, 0.5474], ["Ga", 0.666, 0.1664, 0.5459], ["Ga", 0.8335, 0.5014, 0.5469], ["Ga", 0.9999, 0.8335, 0.548], ["Ga", 0.9978, 0.3338, 0.5459], ["N", 0.0, 0.5, 0.5333], ["N", 0.1667, 0.8333, 0.5333], ["N", 0.0, 0.0, 0.5333], ["N", 0.1667, 0.3333, 0.5333], ["N", 0.3333, 0.6667, 0.5333], ["N", 0.3333, 0.1667, 0.5333], ["N", 0.5, 0.5, 0.5333], ["N", 0.6667, 0.8333, 0.5333], ["N", 0.5, 0.0, 0.5333], ["N", 0.6667, 0.3333, 0.5333], ["N", 0.8333, 0.6667, 0.5333], ["N", 0.8333, 0.1667, 0.5333], ["Ga", 0.0, 0.5, 0.4913], ["Ga", 0.1667, 0.8333, 0.4913], ["Ga", 0.0, 0.0, 0.4913], ["Ga", 0.1667, 0.3333, 0.4913], ["Ga", 0.3333, 0.6667, 0.4913], ["Ga", 0.3333, 0.1667, 0.4913], ["Ga", 0.5, 0.5, 0.4913], ["Ga", 0.6667, 0.8333, 0.4913], ["Ga", 0.5, 0.0, 0.4913], ["Ga", 0.6667, 0.3333, 0.4913], ["Ga", 0.8333, 0.6667, 0.4913], ["Ga", 0.8333, 0.1667, 0.4913], ["N", 0.1667, 0.6667, 0.4775], ["N", 0.3333, 1.0, 0.4775], ["N", 0.1667, 0.1667, 0.4775], ["N", 0.3333, 0.5, 0.4775], ["N", 0.5, 0.8333, 0.4775], ["N", 0.5, 0.3333, 0.4775], ["N", 0.6667, 0.6667, 0.4775], ["N", 0.8333, 1.0, 0.4775], ["N", 0.6667, 0.1667, 0.4775], ["N", 0.8333, 0.5, 0.4775], ["N", 0.0, 0.8333, 0.4775], ["N", 1.0, 0.3333, 0.4775], ["Ga", 0.1667, 0.6667, 0.4355], ["Ga", 0.3333, 1.0, 0.4355], ["Ga", 0.1667, 0.1667, 0.4355], ["Ga", 0.3333, 0.5, 0.4355], ["Ga", 0.5, 0.8333, 0.4355], ["Ga", 0.5, 0.3333, 0.4355], ["Ga", 0.6667, 0.6667, 0.4355], ["Ga", 0.8333, 1.0, 0.4355], ["Ga", 0.6667, 0.1667, 0.4355], ["Ga", 0.8333, 0.5, 0.4355], ["Ga", 0.0, 0.8333, 0.4355], ["Ga", 1.0, 0.3333, 0.4355], ["N", 0.0, 0.5, 0.4217], ["N", 0.1667, 0.8333, 0.4217], ["N", 0.0, 0.0, 0.4217], ["N", 0.1667, 0.3333, 0.4217], ["N", 0.3333, 0.6667, 0.4217], ["N", 0.3333, 0.1667, 0.4217], ["N", 0.5, 0.5, 0.4217], ["N", 0.6667, 0.8333, 0.4217], ["N", 0.5, 0.0, 0.4217], ["N", 0.6667, 0.3333, 0.4217], ["N", 0.8333, 0.6667, 0.4217], ["N", 0.8333, 0.1667, 0.4217], ["Ga", 0.0, 0.5, 0.3797], ["Ga", 0.1667, 0.8333, 0.3797], ["Ga", 0.0, 0.0, 0.3797], ["Ga", 0.1667, 0.3333, 0.3797], ["Ga", 0.3333, 0.6667, 0.3797], ["Ga", 0.3333, 0.1667, 0.3797], ["Ga", 0.5, 0.5, 0.3797], ["Ga", 0.6667, 0.8333, 0.3797], ["Ga", 0.5, 0.0, 0.3797], ["Ga", 0.6667, 0.3333, 0.3797], ["Ga", 0.8333, 0.6667, 0.3797], ["Ga", 0.8333, 0.1667, 0.3797], ["N", 0.1667, 0.6667, 0.3659], ["N", 0.3333, 1.0, 0.3659], ["N", 0.1667, 0.1667, 0.3659], ["N", 0.3333, 0.5, 0.3659], ["N", 0.5, 0.8333, 0.3659], ["N", 0.5, 0.3333, 0.3659], ["N", 0.6667, 0.6667, 0.3659], ["N", 0.8333, 1.0, 0.3659], ["N", 0.6667, 0.1667, 0.3659], ["N", 0.8333, 0.5, 0.3659], ["N", 0.0, 0.8333, 0.3659], ["N", 1.0, 0.3333, 0.3659], ["H", 0.3333, 1.0, 0.344], ["H", 0.1667, 0.1667, 0.344], ["H", 0.3333, 0.5, 0.344], ["H", 0.5, 0.8333, 0.344], ["H", 0.6667, 0.6667, 0.344], ["H", 0.6667, 0.1667, 0.344], ["H", 0.8333, 0.5, 0.344], ["H", 0.0, 0.8333, 0.344], ["H", 1.0, 0.3333, 0.344], ["Ga", 0.001, 0.501, 0.9996], ["Ga", 0.168, 0.8347, 0.9981], ["Ga", 0.0009, 0.0028, 0.0012], ["Ga", 0.1679, 0.3344, 0.9999], ["Ga", 0.3347, 0.6677, 0.9991], ["Ga", 0.3335, 0.1681, 0.0015], ["Ga", 0.5019, 0.5037, 0.9996], ["Ga", 0.6675, 0.8333, 0.9994], ["Ga", 0.4989, 0.9987, 0.9997], ["Ga", 0.668, 0.3345, 0.0015], ["Ga", 0.8341, 0.6693, 0.9998], ["Ga", 0.8358, 0.1684, 0.0003], ["N", 0.1677, 0.6687, 0.0125], ["N", 0.3334, 0.0002, 0.0134], ["N", 0.1674, 0.168, 0.0144], ["N", 0.3339, 0.502, 0.0139], ["N", 0.4994, 0.8335, 0.0134], ["N", 0.501, 0.3347, 0.014], ["N", 0.6683, 0.6684, 0.0144], ["N", 0.8338, 0.0016, 0.0139], ["N", 0.667, 0.1659, 0.0134], ["N", 0.8355, 0.5023, 0.0135], ["N", 0.0023, 0.8351, 0.0131], ["N", 0.0006, 0.3347, 0.0139], ["Ga", 0.1672, 0.6672, 0.0551], ["Ga", 0.3332, 0.9996, 0.0556], ["Ga", 0.1667, 0.1671, 0.0562], ["Ga", 0.3336, 0.5006, 0.0556], ["Ga", 0.4999, 0.833, 0.0555], ["Ga", 0.5001, 0.334, 0.056], ["Ga", 0.6669, 0.6669, 0.0558], ["Ga", 0.8331, 1.0, 0.0558], ["Ga", 0.6667, 0.1662, 0.0558], ["Ga", 0.8341, 0.5008, 0.0557], ["Ga", 0.0006, 0.8333, 0.0554], ["Ga", 0.0002, 0.3336, 0.0558], ["N", 0.0, 0.5, 0.0696], ["N", 0.1667, 0.8333, 0.0696], ["N", 0.0, 0.0, 0.0696], ["N", 0.1667, 0.3333, 0.0696], ["N", 0.3333, 0.6667, 0.0696], ["N", 0.3333, 0.1667, 0.0696], ["N", 0.5, 0.5, 0.0696], ["N", 0.6667, 0.8333, 0.0696], ["N", 0.5, 0.0, 0.0696], ["N", 0.6667, 0.3333, 0.0696], ["N", 0.8333, 0.6667, 0.0696], ["N", 0.8333, 0.1667, 0.0696], ["Ga", 0.0, 0.5, 0.1116], ["Ga", 0.1667, 0.8333, 0.1116], ["Ga", 0.0, 0.0, 0.1116], ["Ga", 0.1667, 0.3333, 0.1116], ["Ga", 0.3333, 0.6667, 0.1116], ["Ga", 0.3333, 0.1667, 0.1116], ["Ga", 0.5, 0.5, 0.1116], ["Ga", 0.6667, 0.8333, 0.1116], ["Ga", 0.5, 0.0, 0.1116], ["Ga", 0.6667, 0.3333, 0.1116], ["Ga", 0.8333, 0.6667, 0.1116], ["Ga", 0.8333, 0.1667, 0.1116], ["N", 0.1667, 0.6667, 0.1254], ["N", 0.3333, 1.0, 0.1254], ["N", 0.1667, 0.1667, 0.1254], ["N", 0.3333, 0.5, 0.1254], ["N", 0.5, 0.8333, 0.1254], ["N", 0.5, 0.3333, 0.1254], ["N", 0.6667, 0.6667, 0.1254], ["N", 0.8333, 1.0, 0.1254], ["N", 0.6667, 0.1667, 0.1254], ["N", 0.8333, 0.5, 0.1254], ["N", 0.0, 0.8333, 0.1254], ["N", 1.0, 0.3333, 0.1254], ["Ga", 0.1667, 0.6667, 0.1674], ["Ga", 0.3333, 1.0, 0.1674], ["Ga", 0.1667, 0.1667, 0.1674], ["Ga", 0.3333, 0.5, 0.1674], ["Ga", 0.5, 0.8333, 0.1674], ["Ga", 0.5, 0.3333, 0.1674], ["Ga", 0.6667, 0.6667, 0.1674], ["Ga", 0.8333, 1.0, 0.1674], ["Ga", 0.6667, 0.1667, 0.1674], ["Ga", 0.8333, 0.5, 0.1674], ["Ga", 0.0, 0.8333, 0.1674], ["Ga", 1.0, 0.3333, 0.1674], ["N", 0.0, 0.5, 0.1812], ["N", 0.1667, 0.8333, 0.1812], ["N", 0.0, 0.0, 0.1812], ["N", 0.1667, 0.3333, 0.1812], ["N", 0.3333, 0.6667, 0.1812], ["N", 0.3333, 0.1667, 0.1812], ["N", 0.5, 0.5, 0.1812], ["N", 0.6667, 0.8333, 0.1812], ["N", 0.5, 0.0, 0.1812], ["N", 0.6667, 0.3333, 0.1812], ["N", 0.8333, 0.6667, 0.1812], ["N", 0.8333, 0.1667, 0.1812], ["Ga", 0.0, 0.5, 0.2232], ["Ga", 0.1667, 0.8333, 0.2232], ["Ga", 0.0, 0.0, 0.2232], ["Ga", 0.1667, 0.3333, 0.2232], ["Ga", 0.3333, 0.6667, 0.2232], ["Ga", 0.3333, 0.1667, 0.2232], ["Ga", 0.5, 0.5, 0.2232], ["Ga", 0.6667, 0.8333, 0.2232], ["Ga", 0.5, 0.0, 0.2232], ["Ga", 0.6667, 0.3333, 0.2232], ["Ga", 0.8333, 0.6667, 0.2232], ["Ga", 0.8333, 0.1667, 0.2232], ["N", 0.1667, 0.6667, 0.237], ["N", 0.3333, 1.0, 0.237], ["N", 0.1667, 0.1667, 0.237], ["N", 0.3333, 0.5, 0.237], ["N", 0.5, 0.8333, 0.237], ["N", 0.5, 0.3333, 0.237], ["N", 0.6667, 0.6667, 0.237], ["N", 0.8333, 1.0, 0.237], ["N", 0.6667, 0.1667, 0.237], ["N", 0.8333, 0.5, 0.237], ["N", 0.0, 0.8333, 0.237], ["N", 1.0, 0.3333, 0.237], ["H", 0.3333, 1.0, 0.2589], ["H", 0.1667, 0.1667, 0.2589], ["H", 0.3333, 0.5, 0.2589], ["H", 0.5, 0.8333, 0.2589], ["H", 0.6667, 0.6667, 0.2589], ["H", 0.6667, 0.1667, 0.2589], ["H", 0.8333, 0.5, 0.2589], ["H", 0.0, 0.8333, 0.2589], ["H", 1.0, 0.3333, 0.2589], ["La", 0.9911, 0.0117, 0.7318], ["Sc", 0.5629, 0.7316, 0.821], ["Sc", 0.3062, 0.4514, 0.8184], ["O", 0.7212, 0.5524, 0.6918], ["Sc", 0.5112, 0.677, 0.9374], ["O", 0.6575, 0.2865, 0.6915], ["Sc", 0.2343, 0.3424, 0.7515], ["Sc", 0.9214, 0.8561, 0.8093], ["Sc", 0.6373, 0.2953, 0.7699], ["Sc", 0.2671, 0.0821, 0.7707], ["O", 0.0024, 0.0079, 0.9602], ["O", 0.2786, 0.2737, 0.7944], ["O", 0.8111, 0.1595, 0.6391], ["O", 0.8468, 0.4148, 0.7528], ["O", 0.1085, 0.3669, 0.8368], ["O", 0.8103, 0.4623, 0.9085], ["Sc", 0.6462, 0.134, 0.664], ["O", 0.5239, 0.8457, 0.9095], ["O", 0.0218, 0.3392, 0.9104], ["O", 0.0015, 0.8763, 0.9109], ["O", 0.1049, 0.5852, 0.7874], ["O", 0.8479, 0.6784, 0.6444], ["O", 0.0465, 0.8421, 0.7056], ["N", 0.0268, 0.0312, 0.6459], ["Sc", 0.7243, 0.568, 0.8235], ["O", 0.3282, 0.0326, 0.9106], ["Sc", 0.5004, 0.1693, 0.9386], ["O", 0.5133, 0.5177, 0.8114], ["Sc", 0.065, 0.1631, 0.8039], ["O", 0.6395, 0.722, 0.8565], ["N", 0.4441, 0.1272, 0.7937], ["O", 0.2302, 0.6818, 0.7006], ["O", 0.6739, 0.6581, 0.9123], ["Sc", 0.67, 0.686, 0.6718], ["Sc", 0.9556, 0.3769, 0.7811], ["O", 0.833, 0.0104, 0.9128], ["Sc", 0.8424, 0.3413, 0.936], ["O", 0.9453, 0.4654, 0.6976], ["Sc", 0.3696, 0.637, 0.7255], ["N", 0.3445, 0.3529, 0.8561], ["Sc", 0.6712, 0.5041, 0.9395], ["La", 0.0902, 0.5784, 0.8395], ["N", 0.5774, 0.9318, 0.8151], ["La", 0.5091, 0.3853, 0.701], ["O", 0.307, 0.6542, 0.6435], ["O", 0.2543, 0.8994, 0.7524], ["O", 0.8171, 0.8738, 0.6926], ["La", 0.1218, 0.4587, 0.673], ["O", 0.839, 0.173, 0.9592], ["O", 0.252, 0.1821, 0.7346], ["La", 0.3054, 0.8132, 0.9192], ["La", 0.7448, 0.9912, 0.8665], ["La", 0.0457, 0.6682, 0.7304], ["N", 0.8811, 0.0129, 0.8232], ["Sc", 0.8117, 0.4741, 0.6655], ["O", 0.5665, 0.4216, 0.7499], ["Sc", 0.4362, 0.9766, 0.7303], ["O", 0.3745, 0.5469, 0.765], ["O", 0.6805, 0.8393, 0.6431], ["N", 0.1662, 0.3283, 0.9595], ["O", 0.3315, 0.6653, 0.9575], ["O", 0.3445, 0.6481, 0.8253], ["La", 0.3495, 0.8224, 0.7915], ["N", 0.0315, 0.2519, 0.7674], ["Sc", 0.8453, 0.018, 0.661], ["Sc", 0.0017, 0.1693, 0.9352], ["O", 0.8293, 0.6731, 0.9598], ["O", 0.3316, 0.1685, 0.9606], ["Sc", 0.3425, 0.3419, 0.9395], ["O", 0.1353, 0.6787, 0.8827], ["Sc", 0.5801, 0.6003, 0.7603], ["O", 0.2453, 0.4324, 0.7126], ["O", 0.4668, 0.8339, 0.7488], ["O", 0.6035, 0.1508, 0.7403], ["Sc", 0.7587, 0.0258, 0.7896], ["O", 0.1785, 0.8495, 0.9581], ["N", 0.5044, 0.505, 0.9592], ["O", 0.773, 0.9508, 0.7509], ["O", 0.4992, 0.0049, 0.9592], ["O", 0.0042, 0.4908, 0.9593], ["N", 0.5012, 0.3339, 0.9091], ["Sc", 0.347, 0.1915, 0.8835], ["O", 0.6621, 0.1754, 0.9148], ["Sc", 0.6634, 0.3042, 0.8814], ["O", 0.6705, 0.318, 0.64], ["Sc", 0.3351, 0.8234, 0.6639], ["O", 0.7348, 0.1972, 0.8572], ["Sc", 0.1841, 0.3489, 0.8807], ["O", 0.3332, 0.5006, 0.9081], ["N", 0.9363, 0.6953, 0.8322], ["Sc", 0.1655, 0.4852, 0.94], ["Sc", 0.6631, 0.9991, 0.9374], ["O", 0.1783, 0.193, 0.907], ["O", 0.4816, 0.1864, 0.8539], ["O", 0.4811, 0.9922, 0.6399], ["O", 0.7629, 0.2116, 0.7933], ["La", 0.9129, 0.6819, 0.8848], ["Sc", 0.7922, 0.2728, 0.7179], ["O", 0.1768, 0.8429, 0.6442], ["Sc", 0.6647, 0.9052, 0.7153], ["N", 0.7931, 0.1129, 0.6956], ["Sc", 0.8327, 0.8378, 0.9379], ["O", 0.9837, 0.4965, 0.6413], ["Sc", 0.0163, 0.8555, 0.6635], ["O", 0.4953, 0.9394, 0.6929], ["N", 0.5561, 0.6652, 0.7138], ["O", 0.6732, 0.3351, 0.9608], ["N", 0.06, 0.9913, 0.7807], ["N", 0.668, 0.8392, 0.9592], ["O", 0.6617, 0.377, 0.81], ["Sc", 0.602, 0.1369, 0.8238], ["O", 0.6777, 0.49, 0.863], ["Sc", 0.1589, 0.9949, 0.9377], ["Sc", 0.5314, 0.5237, 0.8802], ["Sc", 0.4505, 0.2938, 0.8207], ["O", 0.5152, 0.5122, 0.6481], ["O", 0.7261, 0.7267, 0.7921]]}, "structure_after_r2scan": {"lattice_angstrom": [[9.567, 5.524, 0.0], [-9.567, 5.524, 0.0], [0.0, 0.0, 46.539]], "sites_fractional": [["Ga", 0.9985, 0.5024, 0.6029], ["Ga", 0.1656, 0.8317, 0.605], ["Ga", 0.0037, 0.0013, 0.606], ["Ga", 0.167, 0.3334, 0.5949], ["Ga", 0.3326, 0.6671, 0.6039], ["Ga", 0.3349, 0.1659, 0.5963], ["Ga", 0.5047, 0.5017, 0.6087], ["Ga", 0.668, 0.8333, 0.604], ["Ga", 0.5, 0.9993, 0.6012], ["Ga", 0.6684, 0.3307, 0.6028], ["Ga", 0.8351, 0.6679, 0.6044], ["Ga", 0.8291, 0.1636, 0.6009], ["N", 0.1672, 0.6677, 0.5892], ["N", 0.3298, 0.9972, 0.5885], ["N", 0.168, 0.1667, 0.5881], ["N", 0.3375, 0.5007, 0.5906], ["N", 0.4999, 0.8308, 0.5892], ["N", 0.5008, 0.3358, 0.5903], ["N", 0.666, 0.6641, 0.5905], ["N", 0.8366, 0.999, 0.589], ["N", 0.6643, 0.1653, 0.5872], ["N", 0.8318, 0.5007, 0.5889], ["N", 0.002, 0.8342, 0.59], ["N", 0.9996, 0.3336, 0.5887], ["Ga", 0.1668, 0.6674, 0.5476], ["Ga", 0.3323, 0.9973, 0.5464], ["Ga", 0.1649, 0.1642, 0.5456], ["Ga", 0.3373, 0.5031, 0.5473], ["Ga", 0.5008, 0.8328, 0.5475], ["Ga", 0.5024, 0.3364, 0.5473], ["Ga", 0.6672, 0.6666, 0.5484], ["Ga", 0.8335, 0.9987, 0.5476], ["Ga", 0.6661, 0.1667, 0.5464], ["Ga", 0.8331, 0.5011, 0.5474], ["Ga", 0.0, 0.833, 0.5482], ["Ga", 0.9978, 0.3337, 0.5462], ["N", 0.0, 0.5, 0.5333], ["N", 0.1667, 0.8333, 0.5333], ["N", 0.0, 0.0, 0.5333], ["N", 0.1667, 0.3333, 0.5333], ["N", 0.3333, 0.6667, 0.5333], ["N", 0.3333, 0.1667, 0.5333], ["N", 0.5, 0.5, 0.5333], ["N", 0.6667, 0.8333, 0.5333], ["N", 0.5, 0.0, 0.5333], ["N", 0.6667, 0.3333, 0.5333], ["N", 0.8333, 0.6667, 0.5333], ["N", 0.8333, 0.1667, 0.5333], ["Ga", 0.0, 0.5, 0.4913], ["Ga", 0.1667, 0.8333, 0.4913], ["Ga", 0.0, 0.0, 0.4913], ["Ga", 0.1667, 0.3333, 0.4913], ["Ga", 0.3333, 0.6667, 0.4913], ["Ga", 0.3333, 0.1667, 0.4913], ["Ga", 0.5, 0.5, 0.4913], ["Ga", 0.6667, 0.8333, 0.4913], ["Ga", 0.5, 0.0, 0.4913], ["Ga", 0.6667, 0.3333, 0.4913], ["Ga", 0.8333, 0.6667, 0.4913], ["Ga", 0.8333, 0.1667, 0.4913], ["N", 0.1667, 0.6667, 0.4775], ["N", 0.3333, 1.0, 0.4775], ["N", 0.1667, 0.1667, 0.4775], ["N", 0.3333, 0.5, 0.4775], ["N", 0.5, 0.8333, 0.4775], ["N", 0.5, 0.3333, 0.4775], ["N", 0.6667, 0.6667, 0.4775], ["N", 0.8333, 1.0, 0.4775], ["N", 0.6667, 0.1667, 0.4775], ["N", 0.8333, 0.5, 0.4775], ["N", 0.0, 0.8333, 0.4775], ["N", 1.0, 0.3333, 0.4775], ["Ga", 0.1667, 0.6667, 0.4355], ["Ga", 0.3333, 1.0, 0.4355], ["Ga", 0.1667, 0.1667, 0.4355], ["Ga", 0.3333, 0.5, 0.4355], ["Ga", 0.5, 0.8333, 0.4355], ["Ga", 0.5, 0.3333, 0.4355], ["Ga", 0.6667, 0.6667, 0.4355], ["Ga", 0.8333, 1.0, 0.4355], ["Ga", 0.6667, 0.1667, 0.4355], ["Ga", 0.8333, 0.5, 0.4355], ["Ga", 0.0, 0.8333, 0.4355], ["Ga", 1.0, 0.3333, 0.4355], ["N", 0.0, 0.5, 0.4217], ["N", 0.1667, 0.8333, 0.4217], ["N", 0.0, 0.0, 0.4217], ["N", 0.1667, 0.3333, 0.4217], ["N", 0.3333, 0.6667, 0.4217], ["N", 0.3333, 0.1667, 0.4217], ["N", 0.5, 0.5, 0.4217], ["N", 0.6667, 0.8333, 0.4217], ["N", 0.5, 0.0, 0.4217], ["N", 0.6667, 0.3333, 0.4217], ["N", 0.8333, 0.6667, 0.4217], ["N", 0.8333, 0.1667, 0.4217], ["Ga", 0.0, 0.5, 0.3797], ["Ga", 0.1667, 0.8333, 0.3797], ["Ga", 0.0, 0.0, 0.3797], ["Ga", 0.1667, 0.3333, 0.3797], ["Ga", 0.3333, 0.6667, 0.3797], ["Ga", 0.3333, 0.1667, 0.3797], ["Ga", 0.5, 0.5, 0.3797], ["Ga", 0.6667, 0.8333, 0.3797], ["Ga", 0.5, 0.0, 0.3797], ["Ga", 0.6667, 0.3333, 0.3797], ["Ga", 0.8333, 0.6667, 0.3797], ["Ga", 0.8333, 0.1667, 0.3797], ["N", 0.1667, 0.6667, 0.3659], ["N", 0.3333, 1.0, 0.3659], ["N", 0.1667, 0.1667, 0.3659], ["N", 0.3333, 0.5, 0.3659], ["N", 0.5, 0.8333, 0.3659], ["N", 0.5, 0.3333, 0.3659], ["N", 0.6667, 0.6667, 0.3659], ["N", 0.8333, 1.0, 0.3659], ["N", 0.6667, 0.1667, 0.3659], ["N", 0.8333, 0.5, 0.3659], ["N", 0.0, 0.8333, 0.3659], ["N", 1.0, 0.3333, 0.3659], ["H", 0.3333, 1.0, 0.344], ["H", 0.1667, 0.1667, 0.344], ["H", 0.3333, 0.5, 0.344], ["H", 0.5, 0.8333, 0.344], ["H", 0.6667, 0.6667, 0.344], ["H", 0.6667, 0.1667, 0.344], ["H", 0.8333, 0.5, 0.344], ["H", 0.0, 0.8333, 0.344], ["H", 1.0, 0.3333, 0.344], ["Ga", 0.0002, 0.5004, 0.9999], ["Ga", 0.1673, 0.8347, 0.9984], ["Ga", 0.9996, 0.0015, 0.0011], ["Ga", 0.1669, 0.3335, 0.0002], ["Ga", 0.334, 0.6674, 0.9992], ["Ga", 0.3327, 0.1678, 0.0014], ["Ga", 0.5008, 0.5029, 0.9993], ["Ga", 0.6663, 0.8322, 0.9992], ["Ga", 0.4982, 0.9984, 0.9999], ["Ga", 0.667, 0.3342, 0.0015], ["Ga", 0.8327, 0.6683, 0.9996], ["Ga", 0.8348, 0.1676, 0.0004], ["N", 0.1673, 0.6685, 0.0127], ["N", 0.3331, 0.0003, 0.0137], ["N", 0.1663, 0.1666, 0.0145], ["N", 0.3333, 0.5021, 0.014], ["N", 0.4986, 0.8331, 0.0135], ["N", 0.5002, 0.3343, 0.0141], ["N", 0.6675, 0.6676, 0.0144], ["N", 0.8332, 0.0009, 0.014], ["N", 0.6665, 0.1659, 0.0136], ["N", 0.8347, 0.502, 0.0136], ["N", 0.0012, 0.8342, 0.0132], ["N", 0.9996, 0.3341, 0.0142], ["Ga", 0.1672, 0.6672, 0.0551], ["Ga", 0.3332, 0.9997, 0.0555], ["Ga", 0.1665, 0.1669, 0.0561], ["Ga", 0.3336, 0.5006, 0.0555], ["Ga", 0.4998, 0.8329, 0.0554], ["Ga", 0.5, 0.334, 0.0558], ["Ga", 0.6667, 0.6668, 0.0556], ["Ga", 0.8329, 0.9998, 0.0557], ["Ga", 0.6666, 0.1662, 0.0557], ["Ga", 0.8339, 0.5009, 0.0556], ["Ga", 0.0002, 0.8332, 0.0553], ["Ga", 0.0001, 0.3334, 0.0557], ["N", 0.0, 0.5, 0.0696], ["N", 0.1667, 0.8333, 0.0696], ["N", 0.0, 0.0, 0.0696], ["N", 0.1667, 0.3333, 0.0696], ["N", 0.3333, 0.6667, 0.0696], ["N", 0.3333, 0.1667, 0.0696], ["N", 0.5, 0.5, 0.0696], ["N", 0.6667, 0.8333, 0.0696], ["N", 0.5, 0.0, 0.0696], ["N", 0.6667, 0.3333, 0.0696], ["N", 0.8333, 0.6667, 0.0696], ["N", 0.8333, 0.1667, 0.0696], ["Ga", 0.0, 0.5, 0.1116], ["Ga", 0.1667, 0.8333, 0.1116], ["Ga", 0.0, 0.0, 0.1116], ["Ga", 0.1667, 0.3333, 0.1116], ["Ga", 0.3333, 0.6667, 0.1116], ["Ga", 0.3333, 0.1667, 0.1116], ["Ga", 0.5, 0.5, 0.1116], ["Ga", 0.6667, 0.8333, 0.1116], ["Ga", 0.5, 0.0, 0.1116], ["Ga", 0.6667, 0.3333, 0.1116], ["Ga", 0.8333, 0.6667, 0.1116], ["Ga", 0.8333, 0.1667, 0.1116], ["N", 0.1667, 0.6667, 0.1254], ["N", 0.3333, 1.0, 0.1254], ["N", 0.1667, 0.1667, 0.1254], ["N", 0.3333, 0.5, 0.1254], ["N", 0.5, 0.8333, 0.1254], ["N", 0.5, 0.3333, 0.1254], ["N", 0.6667, 0.6667, 0.1254], ["N", 0.8333, 1.0, 0.1254], ["N", 0.6667, 0.1667, 0.1254], ["N", 0.8333, 0.5, 0.1254], ["N", 0.0, 0.8333, 0.1254], ["N", 1.0, 0.3333, 0.1254], ["Ga", 0.1667, 0.6667, 0.1674], ["Ga", 0.3333, 1.0, 0.1674], ["Ga", 0.1667, 0.1667, 0.1674], ["Ga", 0.3333, 0.5, 0.1674], ["Ga", 0.5, 0.8333, 0.1674], ["Ga", 0.5, 0.3333, 0.1674], ["Ga", 0.6667, 0.6667, 0.1674], ["Ga", 0.8333, 1.0, 0.1674], ["Ga", 0.6667, 0.1667, 0.1674], ["Ga", 0.8333, 0.5, 0.1674], ["Ga", 0.0, 0.8333, 0.1674], ["Ga", 1.0, 0.3333, 0.1674], ["N", 0.0, 0.5, 0.1812], ["N", 0.1667, 0.8333, 0.1812], ["N", 0.0, 0.0, 0.1812], ["N", 0.1667, 0.3333, 0.1812], ["N", 0.3333, 0.6667, 0.1812], ["N", 0.3333, 0.1667, 0.1812], ["N", 0.5, 0.5, 0.1812], ["N", 0.6667, 0.8333, 0.1812], ["N", 0.5, 0.0, 0.1812], ["N", 0.6667, 0.3333, 0.1812], ["N", 0.8333, 0.6667, 0.1812], ["N", 0.8333, 0.1667, 0.1812], ["Ga", 0.0, 0.5, 0.2232], ["Ga", 0.1667, 0.8333, 0.2232], ["Ga", 0.0, 0.0, 0.2232], ["Ga", 0.1667, 0.3333, 0.2232], ["Ga", 0.3333, 0.6667, 0.2232], ["Ga", 0.3333, 0.1667, 0.2232], ["Ga", 0.5, 0.5, 0.2232], ["Ga", 0.6667, 0.8333, 0.2232], ["Ga", 0.5, 0.0, 0.2232], ["Ga", 0.6667, 0.3333, 0.2232], ["Ga", 0.8333, 0.6667, 0.2232], ["Ga", 0.8333, 0.1667, 0.2232], ["N", 0.1667, 0.6667, 0.237], ["N", 0.3333, 1.0, 0.237], ["N", 0.1667, 0.1667, 0.237], ["N", 0.3333, 0.5, 0.237], ["N", 0.5, 0.8333, 0.237], ["N", 0.5, 0.3333, 0.237], ["N", 0.6667, 0.6667, 0.237], ["N", 0.8333, 1.0, 0.237], ["N", 0.6667, 0.1667, 0.237], ["N", 0.8333, 0.5, 0.237], ["N", 0.0, 0.8333, 0.237], ["N", 1.0, 0.3333, 0.237], ["H", 0.3333, 1.0, 0.2589], ["H", 0.1667, 0.1667, 0.2589], ["H", 0.3333, 0.5, 0.2589], ["H", 0.5, 0.8333, 0.2589], ["H", 0.6667, 0.6667, 0.2589], ["H", 0.6667, 0.1667, 0.2589], ["H", 0.8333, 0.5, 0.2589], ["H", 0.0, 0.8333, 0.2589], ["H", 1.0, 0.3333, 0.2589], ["La", 0.0011, 0.016, 0.7298], ["Sc", 0.5715, 0.7281, 0.8194], ["Sc", 0.3093, 0.4475, 0.8207], ["O", 0.721, 0.5447, 0.6912], ["Sc", 0.5075, 0.6739, 0.9364], ["O", 0.657, 0.2715, 0.6939], ["Sc", 0.2531, 0.3474, 0.7515], ["Sc", 0.9252, 0.8487, 0.8066], ["Sc", 0.6511, 0.2979, 0.7691], ["Sc", 0.2798, 0.0812, 0.7683], ["O", 0.9985, 0.0034, 0.9604], ["O", 0.2878, 0.2786, 0.7943], ["O", 0.8087, 0.1521, 0.6393], ["O", 0.8593, 0.4157, 0.7528], ["O", 0.1158, 0.3864, 0.8384], ["O", 0.8076, 0.4603, 0.9093], ["Sc", 0.6471, 0.1287, 0.6645], ["O", 0.5185, 0.8425, 0.9102], ["O", 0.0174, 0.3354, 0.9116], ["O", 0.9985, 0.8705, 0.9109], ["O", 0.1221, 0.5952, 0.7815], ["O", 0.8496, 0.6723, 0.6445], ["O", 0.0517, 0.8396, 0.7073], ["N", 0.0313, 0.0238, 0.6455], ["Sc", 0.7302, 0.56, 0.8225], ["O", 0.3267, 0.0314, 0.9111], ["Sc", 0.4982, 0.1679, 0.9387], ["O", 0.5177, 0.5131, 0.8205], ["Sc", 0.0735, 0.1544, 0.8015], ["O", 0.6403, 0.733, 0.857], ["N", 0.451, 0.1246, 0.793], ["O", 0.2448, 0.6862, 0.7004], ["O", 0.6688, 0.6543, 0.9116], ["Sc", 0.6726, 0.6812, 0.6713], ["Sc", 0.9718, 0.3798, 0.7809], ["O", 0.8302, 0.0072, 0.9129], ["Sc", 0.841, 0.3387, 0.9362], ["O", 0.9517, 0.4642, 0.6979], ["Sc", 0.3815, 0.6392, 0.725], ["N", 0.3328, 0.3409, 0.857], ["Sc", 0.6686, 0.5017, 0.9385], ["La", 0.1142, 0.6017, 0.8374], ["N", 0.5911, 0.9361, 0.8137], ["La", 0.5057, 0.3743, 0.6991], ["O", 0.3146, 0.659, 0.6432], ["O", 0.2755, 0.9078, 0.7501], ["O", 0.8309, 0.8685, 0.6905], ["La", 0.1358, 0.4702, 0.6736], ["O", 0.8359, 0.1693, 0.9597], ["O", 0.2771, 0.1931, 0.7333], ["La", 0.3031, 0.8128, 0.9199], ["La", 0.7511, 0.988, 0.8654], ["La", 0.0588, 0.666, 0.7327], ["N", 0.8889, 0.0074, 0.821], ["Sc", 0.8171, 0.4706, 0.6661], ["O", 0.5821, 0.4235, 0.7481], ["Sc", 0.4594, 0.9892, 0.7291], ["O", 0.4056, 0.5535, 0.7632], ["O", 0.6828, 0.8375, 0.6431], ["N", 0.1635, 0.3252, 0.96], ["O", 0.3289, 0.6626, 0.958], ["O", 0.356, 0.6519, 0.8228], ["La", 0.3697, 0.8329, 0.7891], ["N", 0.0427, 0.2515, 0.7662], ["Sc", 0.852, 0.0161, 0.6607], ["Sc", 0.9983, 0.1657, 0.9355], ["O", 0.8242, 0.6704, 0.9599], ["O", 0.3297, 0.1685, 0.9609], ["Sc", 0.3401, 0.3399, 0.9389], ["O", 0.1365, 0.6785, 0.8824], ["Sc", 0.6072, 0.6124, 0.7543], ["O", 0.2558, 0.4343, 0.7126], ["O", 0.4848, 0.8384, 0.7459], ["O", 0.6358, 0.1404, 0.7438], ["Sc", 0.7675, 0.0312, 0.7878], ["O", 0.1775, 0.8515, 0.9587], ["N", 0.5014, 0.5026, 0.9591], ["O", 0.7814, 0.9305, 0.7511], ["O", 0.4989, 0.0048, 0.9597], ["O", 0.0022, 0.4874, 0.96], ["N", 0.4995, 0.331, 0.9091], ["Sc", 0.3437, 0.1884, 0.8834], ["O", 0.6603, 0.1749, 0.9156], ["Sc", 0.6618, 0.3012, 0.882], ["O", 0.669, 0.3153, 0.6414], ["Sc", 0.3398, 0.8262, 0.6641], ["O", 0.7309, 0.1897, 0.8585], ["Sc", 0.1782, 0.3479, 0.8816], ["O", 0.3254, 0.497, 0.9087], ["N", 0.9429, 0.6937, 0.831], ["Sc", 0.163, 0.4821, 0.9403], ["Sc", 0.6603, 0.9969, 0.9369], ["O", 0.1747, 0.1889, 0.908], ["O", 0.4817, 0.184, 0.8539], ["O", 0.4799, 0.9957, 0.6397], ["O", 0.7835, 0.2209, 0.7952], ["La", 0.9153, 0.6767, 0.8845], ["Sc", 0.808, 0.2698, 0.7184], ["O", 0.175, 0.8364, 0.6451], ["Sc", 0.6739, 0.9038, 0.7154], ["N", 0.8091, 0.1077, 0.6969], ["Sc", 0.8288, 0.8335, 0.9371], ["O", 0.9854, 0.491, 0.6414], ["Sc", 0.0117, 0.848, 0.6654], ["O", 0.5085, 0.9462, 0.6915], ["N", 0.5671, 0.669, 0.7118], ["O", 0.6709, 0.3347, 0.9611], ["N", 0.0721, 0.9896, 0.7788], ["N", 0.6643, 0.8358, 0.9591], ["O", 0.6634, 0.3686, 0.8096], ["Sc", 0.6133, 0.1418, 0.8235], ["O", 0.6851, 0.4907, 0.863], ["Sc", 0.1562, 0.9944, 0.9372], ["Sc", 0.5358, 0.5262, 0.877], ["Sc", 0.4519, 0.2869, 0.8207], ["O", 0.5134, 0.5049, 0.648], ["O", 0.7269, 0.7077, 0.7915]]}, "definitions": "The barrier for holes is the channel's valence edge less the insulator's, and that for electrons is the insulator's conduction edge less the channel's. By our own rule, the glass's valence edge passes over one filled level for every 20 anions, which in oxides usually puts it 0.2 to 0.7 eV under the highest, and with nitrogen can put it further. Its conduction edge passes over up to as many empty levels that are spread over fewer than ten atoms.", "run_times": ["r²SCAN and HSE06 on the channel's crystal (4 atoms): 11 s on 16 vCPUs (Intel Xeon).", "melt, quench and vibrations of the glass with PET-MAD, 6 runs (104 atoms): 1,725 to 2,470 s each on 4 vCPUs (AMD EPYC).", "r²SCAN relaxation of the glass in the DFT code, 6 runs (104 atoms): 177 to 760 s each on 16 vCPUs (Intel Xeon).", "levels of the glass in the DFT code, once with HSE06 and twice with dielectric-dependent PBE0, 6 runs (104 atoms): 423 to 612 s each on 16 vCPUs (Intel Xeon).", "melt and quench of the insulator on the channel with PET-MAD, 10 runs (285 atoms): 744 to 4,733 s each on 16 vCPUs (AMD EPYC, Intel Xeon).", "r²SCAN relaxation of the stack in the DFT code, 10 runs (375 atoms): 665 to 1,162 s each on 16 vCPUs (Intel Xeon)."]}